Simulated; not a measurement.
{"formula": "Ca7SiN6", "space_group": "Pbcn", "property": "effective masses", "method": {"name": "r²SCAN without spin–orbit coupling or phonons, as the bare bands' conductivity masses, averaged over each edge's carriers at 300 K", "program": "The DFT code and BoltzTraP2 26.3.1", "known_error": "We have no test on bands as narrow as its holes', whose masses depend strongly on the functional, and whose real carriers often hop as small polarons, while in our tests the electrons' masses of 12 semiconductors were 8% off HSE06's."}, "notes": ["A carrier's mass is the harmonic mean over directions.", "The distance to the next band is the least at one k-point, among the states within 0.1 eV of the edge.", "The remaining notes are on the crystal's structure and ground state.", "The gap in r²SCAN is typically 20 to 30% too narrow, by our tests."], "structure": {"cell": {"a": 10.728, "b": 6.132, "c": 12.922}, "sites": [["Ca", "4c", 0, 0.059, 0.25], ["Ca", "8d", 0.0389, 0.2355, 0.5212], ["Ca", "8d", 0.2047, 0.3888, 0.1212], ["Ca", "8d", 0.2269, 0.3555, 0.8745], ["Si", "4c", 0, 0.5684, 0.25], ["N", "8d", 0.0455, 0.4009, 0.3548], ["N", "8d", 0.1262, 0.2624, 0.7095], ["N", "8d", 0.1667, 0.0924, 0.997]], "relaxed_in": "r²SCAN", "starting_structure": "a calculated one from the Materials Project"}, "values": {"electron_mass_mₑ": 0.48, "electron_masses_by_direction_mₑ": {"along c": 0.45, "along b": 0.45, "along a": 0.54}, "electron_density_of_states_mass_mₑ": 0.46, "effective_density_of_conduction_states_at_300_K_per_cm3": 7.8e+18, "conduction_bottom_at": "Γ", "distance_to_the_next_conduction_band_eV": 0.4, "hole_mass_mₑ": 3.4, "hole_masses_by_direction_mₑ": {"along c": 2.7, "along a": 2.7, "along b": 6.7}, "hole_density_of_states_mass_mₑ": 4.0, "effective_density_of_valence_states_at_300_K_per_cm3": 2e+20, "valence_top_at": "Γ", "distance_to_the_next_valence_band_eV": 0.0}, "ground_state": {"method": "r²SCAN", "program": "dft", "energy_above_hull_meV_per_atom": 0, "magnetic_order": "none"}, "run_times": {"this_property": ["r²SCAN single point with band energies, 7 runs (56 atoms, 12 k-points): from 10 s (bands at 1 k-point) to 2.4 min (bands at 320 k-points) on 16 vCPUs, summing to 8.3 min.", "BoltzTraP2, band interpolation and Boltzmann transport (56 atoms, 22 bands, 297 irreducible k-points): 6 s on 4 vCPUs (Intel Xeon).", "Together these used 2.2 vCPU-hours."]}}